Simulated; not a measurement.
{"formula": "MgAu2Al", "space_group": "Fm-3m", "property": "Mössbauer parameters", "of": {"nucleus": "197Au"}, "method": {"name": "r²SCAN", "program": "dft", "known_error": "In our tests on ten salts, and no alloy, its splittings missed the measured ones by 0.4 mm/s on average, and by as much where they were small."}, "notes": ["The parameters are for atoms at rest. They are calculated with harder PAW data than usual. Velocities are for the γ ray of 77.3 keV.", "The line was fitted to shifts from −1.47 to +2.45 mm/s, so one outside that range may be further off.", "The values leave out spin–orbit coupling."], "caution": "The crystal's structure or ground state is in some doubt; see the notes after the results.", "values": {"sites": {"Au": {"isomer_shift_mm_per_s": null, "quadrupole_splitting_mm_per_s": 0}}}, "structure": {"cell": {"a": 6.435}, "sites": [["Mg", "4a", 0, 0, 0], ["Au", "8c", 0.25, 0.25, 0.25], ["Al", "4b", 0.5, 0.5, 0.5]], "relaxed_in": "r²SCAN", "starting_structure": "a calculated one from the Materials Project"}, "ground_state": {"method": "r²SCAN", "program": "dft", "energy_above_hull_meV_per_atom": 47, "magnetic_order": "none"}, "notes_on_the_results": {"notes": ["At Au the isomer shift comes out as +3.65 mm/s.", "By Löwdin's projections, Au's d orbitals hold 9.72 electrons. These counts move charge from anions to cations, so they compare only between sites with like neighbours, and to about 0.03 electron.", "The isomer shift is against a source in Pt, from the density at the nucleus by a straight line that is fitted to the measured shifts of 12 sites. It misses those by nearly a fifth of their range, so the shift isn't given as a value.", "The remaining notes are on the crystal's structure and ground state.", "The crystal lies 47 meV per atom above another structure of this formula, one built by analogy with a form of MgAu₂Ga, in space group P6_3/mmc."]}, "run_times": {"this_property": ["r²SCAN single point with electric field gradients, 2 runs (4 atoms, 800 eV cutoff): 21 s (18×18×18 k-mesh) and 43 s (25×25×25 k-mesh) on 4 vCPUs (Intel Xeon).", "r²SCAN single point (4 atoms, 15×15×15 k-mesh): 10 s on 4 vCPUs (Intel Xeon).", "Together these used 4.9 vCPU-minutes."]}}